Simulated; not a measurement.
{"formula": "CaY2SnO6", "space_group": "R3", "property": "second-order optical susceptibility", "method": {"name": "r²SCAN perturbation theory to third order, for the electrons at low frequency with the ions held", "program": "The DFT code, with our own scripts for the figures over directions", "known_error": "In our tests on 17 crystals with gaps over 1.5 eV in r²SCAN, a main entry was typically 15% from the one measured with infrared light and at worst 3 times it, in NaNO₂, and small entries were far rougher."}, "notes": ["The response has local fields but no excitons, and keeps r²SCAN's own gap, which is about 4.3 eV on its k-mesh, though a mesh can miss the band edges.", "d is half of χ⁽²⁾, in Voigt's notation with x along a and z along c. Symmetry, and Kleinman's at low frequency, gives the entries that aren't listed, and all change sign in the inverted crystal.", "A powder's d is Kurtz and Perry's root mean square over orientations, which ignores phase matching. The largest d is a size, without its sign.", "Miller's ratio is the powder's d over the cube of the mean linear susceptibility.", "Where a cation has a lone pair, as Pb, Bi and Sn can, r²SCAN can greatly overstate the polar distortion, as it did in PbTiO₃ and Sn₂P₂S₆.", "The values leave out spin–orbit coupling.", "The remaining notes are on the crystal's structure and ground state.", "The gap in r²SCAN is typically 20 to 30% too narrow, by our tests."], "values": {"powder_d_pm_per_V": 0.76, "largest_d_with_pump_and_harmonic_polarised_alike_pm_per_V": 1.13, "light_polarised_for_that_d": "at θ = 75° from z and φ = 12° from x", "d_pm_per_V": {"d11": 0.79, "d22": -0.6, "d33": -0.46, "d31": 0.34}, "refractive_indices_for_light_polarised": {"across c": 1.955, "along c": 1.904}, "miller_ratio_pm_per_V": 0.036}, "structure": {"cell": {"a": 5.678, "c": 14.918}, "sites": [["Ca", "3a", 0, 0, 0], ["Y", "3a", 0, 0, 0.2184], ["Y", "3a", 0, 0, 0.7219], ["Sn", "3a", 0, 0, 0.5111], ["O", "9b", 0.0051, 0.3704, 0.7792], ["O", "9b", 0.0553, 0.6689, 0.2723]], "relaxed_in": "r²SCAN", "starting_structure": "a calculated one from the Alexandria database"}, "ground_state": {"method": "r²SCAN", "program": "dft", "energy_above_hull_meV_per_atom": 58, "magnetic_order": "none"}, "run_times": {"this_property": ["r²SCAN DFPT Raman tensors and χ⁽²⁾ with their ground state (10 atoms, 3×3×3 k-mesh, 4×4×4 k-mesh for the density and further k-points of its own for the field's response): 25 s on 16 vCPUs (Intel Xeon)."]}}